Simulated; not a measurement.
{"formula": "ZnGeP2", "space_group": "I-42d", "property": "the elastic constants, and the bulk, shear and Young's moduli", "method": {"name": "small strains, starting from the crystal as relaxed in r²SCAN", "program": "VASP 6.6.1", "run_in": "r²SCAN", "as_run": ["VASP strained the relaxed crystal, in r²SCAN."], "in_general": "The cell is strained slightly along each independent direction, its atoms are relaxed, and the elastic constants are read from the stresses, in the ground state's own method and magnetic order. The moduli are Hill's means for a dense polycrystal at 0 K. They say how a perfect crystal gives at first, and nothing of when it yields or breaks. Our DFT code, VASP or ABINIT gives the forces and stresses, and our own scripts fit the constants to them. Outside our DFT code they also relax the atoms, and they correct VASP's stress for its cutoff."}, "notes": ["VASP strained the relaxed crystal, in r²SCAN."], "values": {"bulk_modulus_in_GPa": 86, "shear_modulus_in_GPa": 55, "Young's_modulus_in_GPa": 136}, "structure": {"cell": {"a": 5.449, "c": 10.731}, "sites": [["Zn", "4a", 0, 0, 0], ["Ge", "4b", 0, 0, 0.5], ["P", "8d", 0.2542, 0.25, 0.125]], "relaxed_in": "r²SCAN", "starting_structure": "a measured one from the Crystallography Open Database"}, "notes_on_the_results": {"notes": ["Elastic constants in GPa (atoms relaxed under strains of about 1%, x along a and y in the plane of a and b): C₁₁ = 135, C₁₂ = 57.8, C₁₃ = 61.6, C₃₃ = 138, C₄₄ = 71.1, C₆₆ = 69.9.", "A polycrystal, by Hill's mean: bulk modulus 85.6 GPa, shear modulus 55.1 GPa, Young's modulus 136 GPa, Poisson's ratio 0.24."]}, "run_times": {"this_calculation": ["The learned potential PET-OMat, finite-difference Hessian to precondition DFT's relaxation, 4 runs (8 atoms): 9 to 10 s each on 4 vCPUs (AMD EPYC), summing to 38 s.", "VASP, r²SCAN relaxation in a fixed cell for the elastic constants, 4 runs (8 atoms, 147 k-points): from 4.0 min (2 steps) to 5.2 min (3 steps) on 16 vCPUs (AMD EPYC), summing to 18 min.", "Together these used 4.8 vCPU-hours."]}}